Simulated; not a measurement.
{"formula": "Mn3O5F", "space_group": "Pmn2_1", "property": "band gap", "method": {"name": "HSE06, without phonons or spin–orbit coupling", "program": "dft", "known_error": "In our tests HSE06 and r²SCAN disagreed on which magnets are half-metals, as on Co₂MnSi and Co₂FeSi, and we have no test of one spin's gap against measurement."}, "notes": ["HSE06 exaggerates a metal's splitting of the spins, and can make a half-metal of one that really has no such gap, or no moments.", "The calculation keeps the crystal's symmetry, so it could miss a gap that needs orbitals or charges to order, or atoms to pair.", "The remaining notes are on the crystal's structure and ground state.", "r²SCAN+U can choose the wrong magnetic order, or give one to a crystal that really has none."], "caution": "The crystal's structure or ground state is in some doubt; see the notes after the results.", "structure": {"cell": {"a": 2.961, "b": 4.46, "c": 13.407}, "sites": [["Mn", "2a", 0, 0.22, 0], ["Mn", "2a", 0, 0.2209, 0.3199], ["Mn", "2a", 0, 0.2762, 0.6597], ["O", "2a", 0, 0.5358, 0.2253], ["O", "2a", 0, 0.5769, 0.5587], ["O", "2a", 0, 0.9206, 0.0957], ["O", "2a", 0, 0.9551, 0.4307], ["O", "2a", 0, 0.9679, 0.7611], ["F", "2a", 0, 0.5446, 0.8937]], "relaxed_in": "r²SCAN+U (U = 1.7 eV on Mn)", "starting_structure": "a calculated one from the Alexandria database"}, "values": {"band_gap_eV": 0.0, "gap_of_one_spin_eV": 3.54, "sizes_of_the_largest_moments_within_atomic_spheres_μB": {"Mn": 3.18, "O": 0.11}}, "ground_state": {"method": "r²SCAN+U", "program": "dft", "energy_above_hull_meV_per_atom": 37, "band_gap_eV": 0.0, "magnetic_order": "ferromagnetic"}, "notes_on_the_results": {"notes": ["It is a half-metal in HSE06: the minority spin has a gap of 3.54 eV, with the Fermi level about 1.7 eV above the gap's lower edge.", "In r²SCAN+U it is a half-metal too.", "The remaining notes are on the crystal's structure and ground state.", "The crystal comes out as a metal with its U, which suits insulators: a U favours moments, and an order of charges or orbitals that would open a gap can be missed."]}, "run_times": {"this_property": ["HSE06 single point with band energies, 2 runs (18 atoms, 90 k-points, bands at 13 k-points, spin-polarised): 1.9 min each on 16 vCPUs (AMD EPYC).", "PBEsol+U single point, 6 runs (18 atoms, 18 k-points, spin-polarised): 11 to 14 s each on 4 vCPUs (AMD EPYC), summing to 76 s.", "PBEsol+U search for the lowest filling of the orbitals (18 atoms, 18 k-points, spin-polarised, light settings): 24 s on 4 vCPUs (AMD EPYC).", "Together these used 69 vCPU-minutes."]}}